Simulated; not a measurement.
{"formula": "Cu3Ag", "space_group": "C2/m", "property": "orbital make-up of the electronic states", "method": {"name": "r²SCAN, with Löwdin's projections of the states", "program": "our DFT code", "known_error": "In our tests on 61 crystals, our DFT code and VASP agreed within 0.05 eV on a centre and 1 point on a share nine times in ten, but another choice of orbitals often changes a share by 10 to 60% of itself, and typically moves a centre by 0.1 eV, or by 0.3 for an early metal's d and 0.7 for a metal's p."}, "notes": ["Our DFT code projects the states on free atoms' orbitals, made orthogonal by Löwdin's method, and our own script averages over energy, so counts and shares are approximate.", "A shell's centre is the mean energy of the middle 80% of its filled states, over all its element's atoms, and its marks are the means around their 10% and 90% points. Its count includes its share of the bonds, so a formally empty shell has one too.", "Energies are from the Fermi level, and states are counted down to −12 eV. A shell may have gaps between its marks, so its centre is a mean and needn't be a level. Weight in a distant band can pull a mark far out, and the centre too.", "Densities of states are of both spins, and are converged to about 5%, except beside narrow peaks and in dips. Those at the Fermi level are averaged over about 0.1 eV, so beside a steep edge they take in its tail."], "caution": "Some of these results are doubtful; see the notes after them.", "structure": {"cell": {"a": 8.676, "b": 2.678, "c": 4.563, "beta": 101.41}, "sites": [["Cu", "2a", 0, 0, 0], ["Cu", "4i", 0.2565, 0, 0.7666], ["Ag", "2d", 0, 0.5, 0.5]], "relaxed_in": "r²SCAN", "starting_structure": "a calculated one from the Open Quantum Materials Database"}, "values": {"filled_shells": {"Cu 3d": {"electrons_per_atom": 9.8, "centre_eV": -2.79, "lower_mark_eV": -4.3, "upper_mark_eV": -1.8}, "Ag 4d": {"electrons_per_atom": 9.8, "centre_eV": -5.38, "lower_mark_eV": -6.6, "upper_mark_eV": -3.0}}, "states_at_the_fermi_level_per_eV_per_atom": 0.29, "mean_states_per_eV_per_atom_in_ranges_from_the_fermi_level": {"−1.5 to 0 eV": 0.31, "−0.3 to 0 eV": 0.27, "0 to 0.3 eV": 0.29, "0 to 1.5 eV": 0.26}, "shares_at_the_fermi_level_percent": {"Cu 3d": 25, "Ag 4d": 5, "the rest": 71}, "states_at_the_fermi_level_per_eV_per_atom_of_its_element": {"Cu 3d": 0.094, "Ag 4d": 0.052}}, "ground_state": {"method": "r²SCAN", "program": "our DFT code", "energy_above_hull_meV_per_atom": 106, "magnetic_order": "none"}, "notes_on_the_results": {"notes": ["Within 1.5 eV of the Fermi level the density of states, per eV and atom and averaged over about 0.1 eV, is highest (0.42) at the lower end of that range. Within 1.5 eV of the Fermi level it is lowest (0.25) at +1.05 eV.", "The rest of the states lies in shells that aren't named, such as most elements' outer s, or in no orbital, as between the atoms. At the Fermi level it is so large that the named shells are a poor description. Most metals' empty p shells aren't projected on, so their neighbours' counts and shares take in part of that weight.", "The remaining notes are on the crystal's structure and ground state.", "Another structure of this formula, one from OQMD in space group P4/nmm, lies 48 meV per atom below the crystal."]}, "run_times": {"this_property": ["Our DFT code, r²SCAN single point with density of states (4 atoms, 1,568 k-points, 10,140-point k-mesh for the density of states): 32 s on 16 vCPUs (Intel Xeon)."]}}